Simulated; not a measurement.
{"formula": "C9H9ClCuN5", "space_group": "P-1", "property": "surface energy and band edges", "of": {"face": "(1 0 0)", "termination": "H (out of CNH), with C (out of CH) at 1.03 Å, 2 H (out of C2H3) at 1.19 Å, C2H (out of C2H3) at 1.69 Å, H (out of CH) at 1.96 Å, C at 2.39 Å, CN (out of CNH) at 2.98 Å and N at 3.30 Å beneath it as cut"}, "method": {"name": "r²SCAN+rVV10 on a slab, with HSE06 for the band edges that are marked so", "program": "dft", "known_error": "In our tests on ten faces, ionisation energies were on average 0.4 eV off in HSE06 and 0.8 in r²SCAN, and up to 1.1 and 1.7 too low (MgO), and seven faces' affinities 0.3 and 0.4 eV off on average, and up to 0.9 and 1.2; the surface energy is untested."}, "notes": ["Layers, chains or molecules can stay where the learned potential left them, with forces under the limit, so the outer atoms' moves are unsure.", "The cut isn't flat, but goes round some atoms.", "The cut breaks no bond between nearest neighbours.", "The slab is bare and stoichiometric. A learned potential (PET-OMat) chose its cut and starting positions, from which r²SCAN+rVV10 relaxed it, with its middle held. A reconstruction may have been missed.", "The remaining notes are on the crystal's structure and ground state.", "r²SCAN binds monovalent Cu in halides too weakly against divalent Cu and the metal, by 0.3 to 0.5 eV for each Cu atom in our tests against measurement. So it makes the real CuCl, CuBr and CuI unstable, and halides with less Cu too stable.", "r²SCAN+rVV10 puts Cu's and Ag's filled d levels too high, so such a compound's gap is typically 0.6 to 1.1 eV too narrow, and can close."], "values": {"surface_energy_J_per_m2": 0.16, "ionisation_energy_eV": 4.9, "electron_affinity_eV": 2.31, "ionisation_energy_hse06_eV": 5.68, "electron_affinity_hse06_eV": 1.89, "gap_at_face_eV": 2.59, "tensile_surface_stress_averaged_over_directions_N_per_m": 0.0, "outer_atoms_move_out_from_slab_middle_A": {"H": -0.41}}, "structure": {"cell": {"a": 7.215, "b": 7.451, "c": 9.702, "alpha": 82.77, "beta": 77.56, "gamma": 85.23}, "sites": [["Cu", "2i", 0.1623, 0.3305, 0.3871], ["C", "2i", 0.0796, 0.1458, 0.6637], ["C", "2i", 0.1729, 0.8103, 0.9277], ["C", "2i", 0.1957, 0.1094, 0.5211], ["C", "2i", 0.1983, 0.5871, 0.1337], ["C", "2i", 0.2828, 0.7157, 0.0267], ["C", "2i", 0.3689, 0.184, 0.4628], ["C", "2i", 0.4379, 0.3307, 0.8752], ["C", "2i", 0.4665, 0.547, 0.2301], ["C", "2i", 0.47, 0.7555, 0.0213], ["N", "2i", 0.0135, 0.212, 0.064], ["N", "2i", 0.0663, 0.0949, 0.1627], ["N", "2i", 0.0864, 0.9933, 0.7736], ["N", "2i", 0.239, 0.9398, 0.8252], ["N", "2i", 0.2875, 0.5055, 0.2341], ["H", "2i", 0.0708, 0.8287, 0.3383], ["H", "2i", 0.0551, 0.5481, 0.1401], ["H", "2i", 0.1289, 0.2634, 0.6989], ["H", "2i", 0.1598, -0.0083, 0.479], ["H", "2i", 0.2918, 0.3047, 0.8781], ["H", "2i", 0.4291, 0.2726, 0.5204], ["H", "2i", 0.4666, 0.1264, 0.3758], ["H", "2i", 0.4583, 0.1483, 0.0625], ["H", "2i", 0.4648, 0.5222, 0.6877], ["Cl", "2i", 0.1501, 0.614, 0.596]], "relaxed_in": "r²SCAN+rVV10", "starting_structure": "a measured one from the Crystallography Open Database", "slab": {"atoms": 150, "thickness_A": 21.1, "surface_cell": {"a": 7.45, "b": 9.7, "gamma": 82.8}}}, "ground_state": {"method": "r²SCAN+rVV10", "program": "dft", "energy_above_hull_meV_per_atom": 281, "magnetic_order": "none"}, "notes_on_the_results": {"notes": ["The remaining notes are on the crystal's structure and ground state.", "Its volume ends 6% smaller than in the measured structure from which it began. The calculation leaves out thermal and zero-point expansion."]}, "run_times": {"this_property": ["The learned potential PET-OMat, first guess at the structure, which DFT may not use (50 atoms): 27 s on 4 vCPUs (AMD EPYC).", "The learned potential PET-OMat, screening and relaxations of candidate slabs, 5 runs: from 10 s (at most 128 atoms) to 22 min (at most 200 atoms, 8 faces) on 16 vCPUs, summing to 38 min.", "r²SCAN+rVV10 relaxation in a fixed cell, 9 runs (cell with vacuum): from 69 s (100 atoms, 6 k-points, 11 steps) to 3.8 min (150 atoms, 6 k-points, 12 steps) on 16 vCPUs (Intel Xeon), summing to 19 min.", "r²SCAN+rVV10 single point, 16 runs: from 13 s (50 atoms, 24 k-points) to 58 s (150 atoms, 9 k-points, cell with vacuum) on 16 vCPUs, summing to 9.1 min.", "r²SCAN+rVV10 single point with band energies, 6 runs: from 12 s (50 atoms, 24 k-points, bands at 1 k-point) to 3.0 min (200 atoms, 6 k-points, bands at 14 k-points, cell with vacuum) on 16 vCPUs (Intel Xeon), summing to 8.7 min.", "HSE06 single point (50 atoms, 24 k-points): 39 s on 32 vCPUs (Intel Xeon).", "HSE06 single point, 4 runs (4 k-points, cell with vacuum): from 63 s (100 atoms) to 8.2 min (150 atoms) on 16 vCPUs, summing to 13 min.", "Together these used 24 vCPU-hours.", "These runs were for 5 cuts of its faces together."]}}